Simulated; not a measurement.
{"fragment": "SiH3SiH2", "formula": "Si2H5", "covered_by": "acac*, 3 in the cell, or 1.9 a nm²", "abbreviations": {"acac": "acetylacetonate, C5H7O2"}, "face": "Ru(0001)", "about": "Part of a network of reactions for the thermal atomic layer deposition of Ru on itself. The slab was cut from the crystal at rev-vdW-DF2's lattice (a = 2.711, c = 4.276 Å), and is 6.4 Å thick, with its lowest 50% of atoms held. In rev-vdW-DF2's tests of this slab with Cl, CO and an adatom, a finer k-mesh than the energies' moved an energy of adsorption by up to 0.01 eV (0.5%), a wider cell (where the site was the same) by 0.01 eV (0.6%), and more held layers by 0.07 eV (3.3%), where the percentages are of those energies' mean size.", "method": "Plane-wave PAW DFT in our DFT code. rev-vdW-DF2 made the structures and vibrations, from starts that learned potentials proposed, and r²SCAN+rVV10, optB88-vdW and RPBE are single points on those structures. optB88-vdW is close kin to rev-vdW-DF2, so their agreement shows little. RPBE has no dispersion, so it binds large fragments too weakly, to the slab and to each other. A star marks what is adsorbed. Energies are electronic, with no zero-point energy unless they say so. PET-MAD ran with D3 dispersion. The slab is Ru100, with its lowest 50 atoms held, in a cell of 1.59 nm² by 25 Å, with a dipole correction. Its k-mesh is 2×2 shifted for structures and 3×3 shifted for energies, which are extrapolated from a Gaussian smearing of 0.2 eV. Each energy had a search for lower electronic states. rev-vdW-DF2's also tested for a magnet, and the other methods have spin only where it found one. In a bond or a structure the slab's atoms are marked (s) and the layer's (l), and z is from the slab's highest atom under the layer alone. Atoms count as bonded within 1.22 times the sum of their covalent radii plus 0.1 Å, and hollows of different stacking aren't told apart. Wavenumbers are with the slab held still, so by the reduced mass the stretch of a bond to one of its atoms is too low, by up to about half where that atom is much the lighter. The layer is held still too, so the stretch of a heavy atom's bond to one of its light atoms can be several times too low. The layer's copies are spectators, and whatever the equation names is added to them. Every structure has that same count, which stay whole on the slab but are arranged anew, and its energy is taken against the layer alone, as its own search arranged it, which needn't be the lowest way. What is added can squeeze the spectators into the rest of a small cell, which can cost more than on a wide face at this coverage. Only a metal atom that is added, bare or in a complex, may bond to spectators, and not if one of its ligands is their like. Any other bond to one counts as another species, and so as another step. Whether such a layer would form, or last at a process's temperature, isn't tested here.", "the_layer_alone_in_rev-vdW-DF2": {"copies_by_their_bonds": {"C to 1 Ru (×2); C to 2 Ru; O to 2 Ru (×2)": 3}}, "known_errors": ["Against 9 binding energies of H, O and small molecules on Ru, Rh and Ir, derived from measurements, the mean absolute error was 0.33 eV (29% of the mean size) in rev-vdW-DF2, 0.49 (43%) in r²SCAN+rVV10, 0.33 (29%) in optB88-vdW and 0.29 (25%) in RPBE. In rev-vdW-DF2, all of them were too strong. RPBE's error is mostly that of NH₃ and two alkanes, which it binds too weakly or not at all. In rev-vdW-DF2, 7 differences between them of over 0.2 eV (0.61 on average) were 25% off, and 100% had the right sign. So rev-vdW-DF2 missed our pass mark (0.2 eV and 25%, with differences under 50% off and 85% right in sign). Trends between faces are barely tested. No measured case had a halogen, a precursor or a large ligand, or was on Mo or a compound.", "That check is of clean faces. Among spectators only two values were checked, water's binding among O on Ru and CO's barrier to burning among O on Rh (with 0.44 of a layer, against the measured 0.5), and the mean absolute error was 0.18 eV (20% of the mean size) in rev-vdW-DF2, 0.33 (37%) in r²SCAN+rVV10, 0.18 (21%) in optB88-vdW and 0.27 (30%) in RPBE. These are too few for a pass.", "A lower arrangement may exist. A fragment that is no step's reactant has seldom had such a start.", "Of 161 random states and tops on covered faces, a search twice as long from another seed found one lower by over 0.1 eV for 29 (18%), by 1.12 eV at most, and only a higher one for 25. It found one for 1 of the 2 that had none.", "In 14 random cases with no spin in the narrower cells, VASP's r²SCAN+rVV10 gave the saddles' heights over their two ends within 0.008 eV of this program's on average (1.0% of their mean size), and 0.04 eV at worst."], "search": "The learned potential PET-MAD relaxed 73 starts, and then 48 changes to the lowest. Some were set aside, as it broke up (11 starts); a spectator broke up (4 starts); it bonded to a spectator (3 starts). Another learned potential relaxed the lowest again. DFT relaxed 4 of the proposed structures.", "reaction": "2 SiH4(g) → SiH3SiH2* + 1.5 H2(g)", "its_energy_eV": {"covered": {"rev-vdW-DF2": -4.06, "r²SCAN+rVV10": -4.75, "optB88-vdW": -3.76, "RPBE": -2.93, "range": "1.82 eV, 47% of their mean size (0.99 eV without RPBE)", "signs": "agree"}, "clean": {"rev-vdW-DF2": -4.57, "r²SCAN+rVV10": -5.2, "optB88-vdW": -4.14, "RPBE": -3.38}}, "rise_from_the_clean_face_eV": {"rev-vdW-DF2": 0.51, "r²SCAN+rVV10": 0.45, "optB88-vdW": 0.38, "RPBE": 0.45, "range": "0.13 eV, 29% of their mean size (0.13 eV without RPBE)", "signs": "agree"}, "in_rev-vdW-DF2": {"bonded": "Si to 3 Ru (×2); H to 1 Ru (×3)", "bonded_on_the_clean_face": "Si to 3 Ru (×2); H to 1 Ru (×3)", "bonds_to_the_slab_Å": {"Si1–Ru(s)": [2.35, 2.36, 2.38], "H2–Ru(s)": [1.69], "Si4–Ru(s)": [2.34, 2.34, 2.41], "H5–Ru(s)": [1.69], "H6–Ru(s)": [1.69]}, "own_bonds_Å": {"Si1–H2": 1.82, "Si1–H3": 1.51, "Si1–Si4": 2.88, "Si4–H5": 1.82, "Si4–H6": 1.83, "Si4–H7": 1.5}, "bader_charge_e": 0.47, "bader_charges_e": {"Si1": 1.24, "H2": -0.34, "H3": -0.64, "Si4": 1.5, "H5": -0.3, "H6": -0.34, "H7": -0.64}, "work_function_eV": {"the_layer_alone": 4.08, "with_it": 3.8}, "wavenumbers_cm-1": "186 210 220 263 332 364 377 402 408 517 556 564 580 796 804 819 1704 1716 1753 2049 2101", "to_the_nearest_spectators_Å": ["H6–H(l) 2.16", "H5–O(l) 2.53", "Si1–H(l) 2.80"], "structure_Å": "Si1 0.00 0.00 1.67; H2 0.26 1.80 1.61; H3 -0.03 0.03 3.17; Si4 1.53 -2.44 1.68; H5 3.06 -3.43 1.60; H6 -0.06 -3.33 1.65; H7 1.54 -2.48 3.18; Ru(s) 1.51 -0.80 0.01; Ru(s) 0.12 1.58 -0.07; Ru(s) -1.31 -0.87 -0.10; Ru(s) 2.89 -3.22 -0.07; Ru(s) 0.04 -3.22 -0.04; H(l) -1.03 -5.23 2.00; O(l) 4.14 -5.68 1.95; H(l) -2.48 -0.52 2.84"}, "notes": ["Some of the clean face's values are from a cell of another width."], "doubts": ["Some of these results are doubtful; see the notes after them."], "notes_on_the_results": {"doubts": ["In rev-vdW-DF2 1 of 4 starts of SiH3SiH2* didn't stay as they were. The lowest of those became SiH2SiH2* + H*, 0.34 eV below the given state, which may be short-lived.", "In rev-vdW-DF2 1 of 2 starts of SiH3SiH2* on the clean face didn't stay as they were. The lowest of those became SiH2SiH2* + H*, 0.40 eV below the given state, which may be short-lived."]}, "run_times": ["a search for a fragment's layers with the learned potential PET-MAD (226 atoms): 8,138 s on 16 vCPUs (AMD EPYC).", "anneals by molecular dynamics, and relaxations with a learned potential, and not DFT (142 atoms): 126 s on one shared H100.", "relaxations with a learned potential, and not DFT, 2 runs (142 to 149 atoms): 2 s each on one shared H100.", "rev-vdW-DF2 relaxation of a slab in our DFT code, 8 runs (142 to 149 atoms): 191 to 766 s each on 16 vCPUs (AMD EPYC, Intel Xeon).", "rev-vdW-DF2 single point on a slab in our DFT code, with a search for lower electronic states, 4 runs (142 to 149 atoms): 81 to 1,319 s each on 16 vCPUs (AMD EPYC, Intel Xeon).", "a search for a fragment's poses with the learned potential PET-MAD (107 atoms): 251 s on 16 vCPUs (AMD EPYC).", "a search for a fragment's poses among spectators with the learned potential PET-MAD (149 atoms): 1,034 s on 16 vCPUs (AMD EPYC).", "r²SCAN+rVV10 single point on a slab in our DFT code, with a search for lower electronic states, 2 runs (142 to 149 atoms): 417 to 459 s each on 16 vCPUs (AMD EPYC).", "optB88-vdW single point on a slab in our DFT code, with a search for lower electronic states, 2 runs (142 to 149 atoms): 125 to 172 s each on 16 vCPUs (AMD EPYC).", "RPBE single point on a slab in our DFT code, with a search for lower electronic states, 2 runs (142 to 149 atoms): 133 to 296 s each on 16 vCPUs (AMD EPYC, Intel Xeon).", "rev-vdW-DF2 force constants of an adsorbate by finite differences in our DFT code, 2 runs (149 atoms): 690 to 722 s each on 16 vCPUs (AMD EPYC)."]}